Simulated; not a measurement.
{"series": "On surfaces of AlF₃, a metal atom takes 2 CH₃ in exchange for the surface's halide", "what_changes": "the face or the site", "about": "These values are gathered from the members' own records, and the series may have further members that aren't given here. A pair of members is compared in the methods that have both. The methods disagree on it if two put it in opposite orders, each by more than any stated margin, and it's otherwise too close to tell if one is within that margin. Signs are counted likewise. A percentage is null where the mean size is within the margin. Agreement between methods doesn't show that they're right.", "quantities": [{"quantity": "the energy to take up the last ligand from its acid, in eV", "methods_and_checks": ["A model of a step in thermal atomic layer etching. Materials and reagents are varied systematically, so this pair needn't be a known or workable etch. Each value is the energy of its equation's right side less the left, so a large positive one is a very unfavourable step. What isn't in square brackets is a gas. Each gas is the one written molecule, though some would condense or form dimers, as those of Al and Ga do strongly. Plane-wave PAW DFT, with no zero-point terms. Learned potentials proposed the structures, r²SCAN+rVV10 converged them, and any other method is a single point on those. RPBE has no dispersion term, so can put a state that dispersion binds, as it does a large adsorbed molecule, far too high. This sort missed our check against the temperatures at which chlorosilanes and TiCl₄ begin to etch fluoride powders, which tests only an order. Over 17 cases, the energy of an atom's whole removal from one flat face in r²SCAN+rVV10 put 28 of 38 like pairs (74%) in the measured order, where the mark was 75% and chance gives 50%. Those cases rest on seven slabs, and no other ligand or sort of surface was tested. With two or more ligands on the atom, one search alone can miss a far lower form. "], "members": [{"member": "amorphous AlF₃", "note": "[Al with 1 CH₃] + CH₄ → [Al with 2 CH₃] + HF. By DFT, the surface with 2 CH₃ on its Al atom and 2 F fewer is metastable by about 0.3 eV. Its own record lists a doubt.", "r²SCAN+rVV10": 3.05, "HSE06-D3(BJ)": 2.86, "rev-vdW-DF2": 2.95, "RPBE": 3.14, "ωB97M-V": 2.97}, {"member": "α-AlF₃(01-12) at its fivefold site", "note": "[Al with 1 CH₃] + CH₄ → [Al with 2 CH₃] + HF. With 2 CH₃, a form with a ligand on a neighbouring atom may lie lower. With 2 CH₃, a ligand is mainly bonded to a neighbouring Al atom. By a learned potential, the surface with 1 CH₃ on its Al atom and 1 F fewer is metastable by about 0.7 eV.", "r²SCAN+rVV10": 3.27, "HSE06-D3(BJ)": 3.01, "rev-vdW-DF2": 3.02, "RPBE": 2.93, "ωB97M-V": 3.15}, {"member": "α-AlF₃(01-12) at its sixfold site", "note": "[Al with 1 CH₃] + CH₄ → [Al with 2 CH₃] + HF. With 2 CH₃, a form with a ligand on a neighbouring atom may lie lower.", "r²SCAN+rVV10": 3.19, "HSE06-D3(BJ)": 2.95, "rev-vdW-DF2": 2.94, "RPBE": 2.85, "ωB97M-V": 3.1}, {"member": "α-AlF₃(01-12) with one added AlF₃ unit", "note": "[Al with 1 CH₃] + CH₄ → [Al with 2 CH₃] + HF.", "r²SCAN+rVV10": 2.51, "HSE06-D3(BJ)": 2.25, "rev-vdW-DF2": 2.21, "RPBE": 2.0, "ωB97M-V": 2.37}, {"member": "α-AlF₃(11-20)", "note": "[Al with 1 CH₃] + CH₄ → [Al with 2 CH₃] + HF. By a learned potential, the surface with 2 CH₃ on its Al atom and 2 F fewer is metastable by about 1.5 eV.", "r²SCAN+rVV10": 3.47, "HSE06-D3(BJ)": 3.31, "rev-vdW-DF2": 3.24, "RPBE": 3.19, "ωB97M-V": 3.35}], "agreement": {"margin": 0.03, "all methods but RPBE": {"on_each_member's_sign": {"agree": 5, "disagree": 0}, "on_each_pair's_order": {"agree": 9, "disagree": 0, "too_close_to_tell": 1}}, "all methods": {"on_each_member's_sign": {"agree": 5, "disagree": 0}, "on_each_pair's_order": {"agree": 8, "disagree": 2}}, "HSE06-D3(BJ) against r²SCAN+rVV10": {"on_each_member's_sign": {"agree": 5, "disagree": 0}, "on_each_pair's_order": {"agree": 10, "disagree": 0}, "mean_difference": -0.222, "mean_absolute_difference_as_percent_of_the_mean_size": 7.2, "mean_absolute_difference_in_changes_between_members_as_percent_of_their_mean_size": 12.6}, "rev-vdW-DF2 against r²SCAN+rVV10": {"on_each_member's_sign": {"agree": 5, "disagree": 0}, "on_each_pair's_order": {"agree": 9, "disagree": 0, "too_close_to_tell": 1}, "mean_difference": -0.226, "mean_absolute_difference_as_percent_of_the_mean_size": 7.3, "mean_absolute_difference_in_changes_between_members_as_percent_of_their_mean_size": 19.6}, "ωB97M-V against r²SCAN+rVV10": {"on_each_member's_sign": {"agree": 5, "disagree": 0}, "on_each_pair's_order": {"agree": 10, "disagree": 0}, "mean_difference": -0.11, "mean_absolute_difference_as_percent_of_the_mean_size": 3.6, "mean_absolute_difference_in_changes_between_members_as_percent_of_their_mean_size": 7.0}, "RPBE against r²SCAN+rVV10": {"on_each_member's_sign": {"agree": 5, "disagree": 0}, "on_each_pair's_order": {"agree": 8, "disagree": 2}, "mean_difference": -0.276, "mean_absolute_difference_as_percent_of_the_mean_size": 10.1, "mean_absolute_difference_in_changes_between_members_as_percent_of_their_mean_size": 58.9}}}, {"quantity": "the energy for the atom to leave with its ligands, in eV", "methods_and_checks": ["A model of a step in thermal atomic layer etching. Materials and reagents are varied systematically, so this pair needn't be a known or workable etch. Each value is the energy of its equation's right side less the left, so a large positive one is a very unfavourable step. What isn't in square brackets is a gas. Each gas is the one written molecule, though some would condense or form dimers, as those of Al and Ga do strongly. Plane-wave PAW DFT, with no zero-point terms. Learned potentials proposed the structures, r²SCAN+rVV10 converged them, and any other method is a single point on those. RPBE has no dispersion term, so can put a state that dispersion binds, as it does a large adsorbed molecule, far too high. This sort missed our check against the temperatures at which chlorosilanes and TiCl₄ begin to etch fluoride powders, which tests only an order. Over 17 cases, the energy of an atom's whole removal from one flat face in r²SCAN+rVV10 put 28 of 38 like pairs (74%) in the measured order, where the mark was 75% and chance gives 50%. Those cases rest on seven slabs, and no other ligand or sort of surface was tested. With two or more ligands on the atom, one search alone can miss a far lower form. "], "members": [{"member": "amorphous AlF₃", "note": "[Al with 2 CH₃] → [vacancy] + AlF(CH₃)₂. By DFT, the surface with 2 CH₃ on its Al atom and 2 F fewer is metastable by about 0.3 eV. Its own record lists a doubt.", "r²SCAN+rVV10": 3.18, "HSE06-D3(BJ)": 2.81, "rev-vdW-DF2": 2.56, "RPBE": 1.03, "ωB97M-V": 3.04}, {"member": "α-AlF₃(01-12) at its fivefold site", "note": "[Al with 2 CH₃] → [vacancy] + AlF(CH₃)₂. With 2 CH₃, a form with a ligand on a neighbouring atom may lie lower. With 2 CH₃, a ligand is mainly bonded to a neighbouring Al atom. In r²SCAN+rVV10 the vacancy can heal by 0.7 eV.", "r²SCAN+rVV10": 3.33, "HSE06-D3(BJ)": 3.0, "rev-vdW-DF2": 2.63, "RPBE": 1.02, "ωB97M-V": 3.19}, {"member": "α-AlF₃(01-12) at its sixfold site", "note": "[Al with 2 CH₃] → [vacancy] + AlF(CH₃)₂. With 2 CH₃, a form with a ligand on a neighbouring atom may lie lower. In r²SCAN+rVV10 the vacancy can heal by 0.8 eV.", "r²SCAN+rVV10": 4.2, "HSE06-D3(BJ)": 3.89, "rev-vdW-DF2": 3.49, "RPBE": 1.95, "ωB97M-V": 4.03}, {"member": "α-AlF₃(01-12) with one added AlF₃ unit", "note": "[Al with 2 CH₃] → [vacancy] + AlF(CH₃)₂.", "r²SCAN+rVV10": 2.94, "HSE06-D3(BJ)": 2.77, "rev-vdW-DF2": 2.54, "RPBE": 1.65, "ωB97M-V": 2.84}, {"member": "α-AlF₃(11-20)", "note": "[Al with 2 CH₃] → [vacancy] + AlF(CH₃)₂. By a learned potential, the surface with 2 CH₃ on its Al atom and 2 F fewer is metastable by about 1.5 eV. In r²SCAN+rVV10 the vacancy can heal by 0.9 eV.", "r²SCAN+rVV10": 2.73, "HSE06-D3(BJ)": 2.42, "rev-vdW-DF2": 2.16, "RPBE": 0.75, "ωB97M-V": 2.6}], "agreement": {"margin": 0.03, "all methods but RPBE": {"on_each_member's_sign": {"agree": 5, "disagree": 0}, "on_each_pair's_order": {"agree": 9, "disagree": 0, "too_close_to_tell": 1}}, "all methods": {"on_each_member's_sign": {"agree": 5, "disagree": 0}, "on_each_pair's_order": {"agree": 7, "disagree": 2, "too_close_to_tell": 1}}, "HSE06-D3(BJ) against r²SCAN+rVV10": {"on_each_member's_sign": {"agree": 5, "disagree": 0}, "on_each_pair's_order": {"agree": 10, "disagree": 0}, "mean_difference": -0.298, "mean_absolute_difference_as_percent_of_the_mean_size": 9.1, "mean_absolute_difference_in_changes_between_members_as_percent_of_their_mean_size": 12.6}, "rev-vdW-DF2 against r²SCAN+rVV10": {"on_each_member's_sign": {"agree": 5, "disagree": 0}, "on_each_pair's_order": {"agree": 9, "disagree": 0, "too_close_to_tell": 1}, "mean_difference": -0.6, "mean_absolute_difference_as_percent_of_the_mean_size": 18.3, "mean_absolute_difference_in_changes_between_members_as_percent_of_their_mean_size": 22.5}, "ωB97M-V against r²SCAN+rVV10": {"on_each_member's_sign": {"agree": 5, "disagree": 0}, "on_each_pair's_order": {"agree": 10, "disagree": 0}, "mean_difference": -0.136, "mean_absolute_difference_as_percent_of_the_mean_size": 4.2, "mean_absolute_difference_in_changes_between_members_as_percent_of_their_mean_size": 4.5}, "RPBE against r²SCAN+rVV10": {"on_each_member's_sign": {"agree": 5, "disagree": 0}, "on_each_pair's_order": {"agree": 7, "disagree": 2, "too_close_to_tell": 1}, "mean_difference": -2.0, "mean_absolute_difference_as_percent_of_the_mean_size": 60.9, "mean_absolute_difference_in_changes_between_members_as_percent_of_their_mean_size": 69.4}}}, {"quantity": "the energy of the whole removal from this site, in eV", "methods_and_checks": ["A model of a step in thermal atomic layer etching. Materials and reagents are varied systematically, so this pair needn't be a known or workable etch. Each value is the energy of its equation's right side less the left, so a large positive one is a very unfavourable step. What isn't in square brackets is a gas. Each gas is the one written molecule, though some would condense or form dimers, as those of Al and Ga do strongly. Plane-wave PAW DFT, with no zero-point terms. Learned potentials proposed the structures, r²SCAN+rVV10 converged them, and any other method is a single point on those. RPBE has no dispersion term, so can put a state that dispersion binds, as it does a large adsorbed molecule, far too high. This sort missed our check against the temperatures at which chlorosilanes and TiCl₄ begin to etch fluoride powders, which tests only an order. Over 17 cases, the energy of an atom's whole removal from one flat face in r²SCAN+rVV10 put 28 of 38 like pairs (74%) in the measured order, where the mark was 75% and chance gives 50%. Those cases rest on seven slabs, and no other ligand or sort of surface was tested. With two or more ligands on the atom, one search alone can miss a far lower form. "], "members": [{"member": "amorphous AlF₃", "note": "[surface] + 2 CH₄ → [vacancy] + AlF(CH₃)₂ + 2 HF. Its own record lists a doubt.", "r²SCAN+rVV10": 8.19, "HSE06-D3(BJ)": 7.47, "rev-vdW-DF2": 7.32, "RPBE": 5.97, "ωB97M-V": 7.87}, {"member": "α-AlF₃(01-12) at its fivefold site", "note": "[surface] + 2 CH₄ → [vacancy] + AlF(CH₃)₂ + 2 HF. In r²SCAN+rVV10 the vacancy can heal by 0.7 eV.", "r²SCAN+rVV10": 9.5, "HSE06-D3(BJ)": 8.77, "rev-vdW-DF2": 8.39, "RPBE": 6.78, "ωB97M-V": 9.13}, {"member": "α-AlF₃(01-12) at its sixfold site", "note": "[surface] + 2 CH₄ → [vacancy] + AlF(CH₃)₂ + 2 HF. In r²SCAN+rVV10 the vacancy can heal by 0.8 eV.", "r²SCAN+rVV10": 9.56, "HSE06-D3(BJ)": 8.84, "rev-vdW-DF2": 8.44, "RPBE": 6.87, "ωB97M-V": 9.19}, {"member": "α-AlF₃(01-12) with one added AlF₃ unit", "note": "[surface] + 2 CH₄ → [vacancy] + AlF(CH₃)₂ + 2 HF.", "r²SCAN+rVV10": 7.31, "HSE06-D3(BJ)": 6.73, "rev-vdW-DF2": 6.48, "RPBE": 5.36, "ωB97M-V": 6.99}, {"member": "α-AlF₃(11-20)", "note": "[surface] + 2 CH₄ → [vacancy] + AlF(CH₃)₂ + 2 HF. In r²SCAN+rVV10 the vacancy can heal by 0.9 eV.", "r²SCAN+rVV10": 8.08, "HSE06-D3(BJ)": 7.44, "rev-vdW-DF2": 7.15, "RPBE": 5.78, "ωB97M-V": 7.73}], "agreement": {"margin": 0.03, "all methods but RPBE": {"on_each_member's_sign": {"agree": 5, "disagree": 0}, "on_each_pair's_order": {"agree": 9, "disagree": 0, "too_close_to_tell": 1}}, "all methods": {"on_each_member's_sign": {"agree": 5, "disagree": 0}, "on_each_pair's_order": {"agree": 9, "disagree": 0, "too_close_to_tell": 1}}, "HSE06-D3(BJ) against r²SCAN+rVV10": {"on_each_member's_sign": {"agree": 5, "disagree": 0}, "on_each_pair's_order": {"agree": 9, "disagree": 0, "too_close_to_tell": 1}, "mean_difference": -0.678, "mean_absolute_difference_as_percent_of_the_mean_size": 8.0, "mean_absolute_difference_in_changes_between_members_as_percent_of_their_mean_size": 6.4}, "rev-vdW-DF2 against r²SCAN+rVV10": {"on_each_member's_sign": {"agree": 5, "disagree": 0}, "on_each_pair's_order": {"agree": 10, "disagree": 0}, "mean_difference": -0.972, "mean_absolute_difference_as_percent_of_the_mean_size": 11.4, "mean_absolute_difference_in_changes_between_members_as_percent_of_their_mean_size": 13.9}, "ωB97M-V against r²SCAN+rVV10": {"on_each_member's_sign": {"agree": 5, "disagree": 0}, "on_each_pair's_order": {"agree": 10, "disagree": 0}, "mean_difference": -0.346, "mean_absolute_difference_as_percent_of_the_mean_size": 4.1, "mean_absolute_difference_in_changes_between_members_as_percent_of_their_mean_size": 2.5}, "RPBE against r²SCAN+rVV10": {"on_each_member's_sign": {"agree": 5, "disagree": 0}, "on_each_pair's_order": {"agree": 10, "disagree": 0}, "mean_difference": -2.38, "mean_absolute_difference_as_percent_of_the_mean_size": 27.9, "mean_absolute_difference_in_changes_between_members_as_percent_of_their_mean_size": 34.0}}}, {"quantity": "the energy to take up the last ligand from another reagent, in eV", "methods_and_checks": ["A model of a step in thermal atomic layer etching. Materials and reagents are varied systematically, so this pair needn't be a known or workable etch. Each value is the energy of its equation's right side less the left, so a large positive one is a very unfavourable step. What isn't in square brackets is a gas. Each gas is the one written molecule, though some would condense or form dimers, as those of Al and Ga do strongly. Plane-wave PAW DFT, with no zero-point terms. Learned potentials proposed the structures, r²SCAN+rVV10 converged them, and any other method is a single point on those. RPBE has no dispersion term, so can put a state that dispersion binds, as it does a large adsorbed molecule, far too high. This sort missed our check against the temperatures at which chlorosilanes and TiCl₄ begin to etch fluoride powders, which tests only an order. Over 17 cases, the energy of an atom's whole removal from one flat face in r²SCAN+rVV10 put 28 of 38 like pairs (74%) in the measured order, where the mark was 75% and chance gives 50%. Those cases rest on seven slabs, and no other ligand or sort of surface was tested. With two or more ligands on the atom, one search alone can miss a far lower form. "], "members": [{"member": "amorphous AlF₃", "note": "[Al with 1 CH₃] + Al(CH₃)₃ → [Al with 2 CH₃] + AlF(CH₃)₂. By DFT, the surface with 2 CH₃ on its Al atom and 2 F fewer is metastable by about 0.3 eV. Its own record lists a doubt.", "r²SCAN+rVV10": 0.88, "HSE06-D3(BJ)": 0.82, "rev-vdW-DF2": 0.84, "RPBE": 1.08, "ωB97M-V": 0.86}, {"member": "α-AlF₃(01-12) at its fivefold site", "note": "[Al with 1 CH₃] + Al(CH₃)₃ → [Al with 2 CH₃] + AlF(CH₃)₂. With 2 CH₃, a form with a ligand on a neighbouring atom may lie lower. With 2 CH₃, a ligand is mainly bonded to a neighbouring Al atom. By a learned potential, the surface with 1 CH₃ on its Al atom and 1 F fewer is metastable by about 0.7 eV.", "r²SCAN+rVV10": 1.1, "HSE06-D3(BJ)": 0.97, "rev-vdW-DF2": 0.92, "RPBE": 0.87, "ωB97M-V": 1.03}, {"member": "α-AlF₃(01-12) at its sixfold site", "note": "[Al with 1 CH₃] + Al(CH₃)₃ → [Al with 2 CH₃] + AlF(CH₃)₂. With 2 CH₃, a form with a ligand on a neighbouring atom may lie lower.", "r²SCAN+rVV10": 1.02, "HSE06-D3(BJ)": 0.91, "rev-vdW-DF2": 0.84, "RPBE": 0.79, "ωB97M-V": 0.98}, {"member": "α-AlF₃(01-12) with one added AlF₃ unit", "note": "[Al with 1 CH₃] + Al(CH₃)₃ → [Al with 2 CH₃] + AlF(CH₃)₂.", "r²SCAN+rVV10": 0.34, "HSE06-D3(BJ)": 0.21, "rev-vdW-DF2": 0.11, "RPBE": -0.06, "ωB97M-V": 0.26}, {"member": "α-AlF₃(11-20)", "note": "[Al with 1 CH₃] + Al(CH₃)₃ → [Al with 2 CH₃] + AlF(CH₃)₂. By a learned potential, the surface with 2 CH₃ on its Al atom and 2 F fewer is metastable by about 1.5 eV.", "r²SCAN+rVV10": 1.3, "HSE06-D3(BJ)": 1.27, "rev-vdW-DF2": 1.13, "RPBE": 1.13, "ωB97M-V": 1.24}], "agreement": {"margin": 0.03, "all methods but RPBE": {"on_each_member's_sign": {"agree": 5, "disagree": 0}, "on_each_pair's_order": {"agree": 9, "disagree": 0, "too_close_to_tell": 1}}, "all methods": {"on_each_member's_sign": {"agree": 4, "disagree": 1}, "on_each_pair's_order": {"agree": 8, "disagree": 2}}, "HSE06-D3(BJ) against r²SCAN+rVV10": {"on_each_member's_sign": {"agree": 5, "disagree": 0}, "on_each_pair's_order": {"agree": 10, "disagree": 0}, "mean_difference": -0.092, "mean_absolute_difference_as_percent_of_the_mean_size": 9.9, "mean_absolute_difference_in_changes_between_members_as_percent_of_their_mean_size": 12.6}, "rev-vdW-DF2 against r²SCAN+rVV10": {"on_each_member's_sign": {"agree": 5, "disagree": 0}, "on_each_pair's_order": {"agree": 9, "disagree": 0, "too_close_to_tell": 1}, "mean_difference": -0.16, "mean_absolute_difference_as_percent_of_the_mean_size": 17.2, "mean_absolute_difference_in_changes_between_members_as_percent_of_their_mean_size": 18.2}, "ωB97M-V against r²SCAN+rVV10": {"on_each_member's_sign": {"agree": 5, "disagree": 0}, "on_each_pair's_order": {"agree": 10, "disagree": 0}, "mean_difference": -0.054, "mean_absolute_difference_as_percent_of_the_mean_size": 5.8, "mean_absolute_difference_in_changes_between_members_as_percent_of_their_mean_size": 7.0}, "RPBE against r²SCAN+rVV10": {"on_each_member's_sign": {"agree": 4, "disagree": 1}, "on_each_pair's_order": {"agree": 8, "disagree": 2}, "mean_difference": -0.166, "mean_absolute_difference_as_percent_of_the_mean_size": 26.5, "mean_absolute_difference_in_changes_between_members_as_percent_of_their_mean_size": 58.9}}}, {"quantity": "the energy of the whole removal from this site by that reagent, in eV", "methods_and_checks": ["A model of a step in thermal atomic layer etching. Materials and reagents are varied systematically, so this pair needn't be a known or workable etch. Each value is the energy of its equation's right side less the left, so a large positive one is a very unfavourable step. What isn't in square brackets is a gas. Each gas is the one written molecule, though some would condense or form dimers, as those of Al and Ga do strongly. Plane-wave PAW DFT, with no zero-point terms. Learned potentials proposed the structures, r²SCAN+rVV10 converged them, and any other method is a single point on those. RPBE has no dispersion term, so can put a state that dispersion binds, as it does a large adsorbed molecule, far too high. This sort missed our check against the temperatures at which chlorosilanes and TiCl₄ begin to etch fluoride powders, which tests only an order. Over 17 cases, the energy of an atom's whole removal from one flat face in r²SCAN+rVV10 put 28 of 38 like pairs (74%) in the measured order, where the mark was 75% and chance gives 50%. Those cases rest on seven slabs, and no other ligand or sort of surface was tested. With two or more ligands on the atom, one search alone can miss a far lower form. "], "members": [{"member": "amorphous AlF₃", "note": "[surface] + 2 Al(CH₃)₃ → [vacancy] + 3 AlF(CH₃)₂. Its own record lists a doubt.", "r²SCAN+rVV10": 3.85, "HSE06-D3(BJ)": 3.39, "rev-vdW-DF2": 3.11, "RPBE": 1.85, "ωB97M-V": 3.64}, {"member": "α-AlF₃(01-12) at its fivefold site", "note": "[surface] + 2 Al(CH₃)₃ → [vacancy] + 3 AlF(CH₃)₂. In r²SCAN+rVV10 the vacancy can heal by 0.7 eV.", "r²SCAN+rVV10": 5.16, "HSE06-D3(BJ)": 4.69, "rev-vdW-DF2": 4.18, "RPBE": 2.66, "ωB97M-V": 4.9}, {"member": "α-AlF₃(01-12) at its sixfold site", "note": "[surface] + 2 Al(CH₃)₃ → [vacancy] + 3 AlF(CH₃)₂. In r²SCAN+rVV10 the vacancy can heal by 0.8 eV.", "r²SCAN+rVV10": 5.22, "HSE06-D3(BJ)": 4.76, "rev-vdW-DF2": 4.24, "RPBE": 2.75, "ωB97M-V": 4.96}, {"member": "α-AlF₃(01-12) with one added AlF₃ unit", "note": "[surface] + 2 Al(CH₃)₃ → [vacancy] + 3 AlF(CH₃)₂.", "r²SCAN+rVV10": 2.97, "HSE06-D3(BJ)": 2.65, "rev-vdW-DF2": 2.28, "RPBE": 1.24, "ωB97M-V": 2.76}, {"member": "α-AlF₃(11-20)", "note": "[surface] + 2 Al(CH₃)₃ → [vacancy] + 3 AlF(CH₃)₂. In r²SCAN+rVV10 the vacancy can heal by 0.9 eV.", "r²SCAN+rVV10": 3.74, "HSE06-D3(BJ)": 3.37, "rev-vdW-DF2": 2.95, "RPBE": 1.66, "ωB97M-V": 3.5}], "agreement": {"margin": 0.03, "all methods but RPBE": {"on_each_member's_sign": {"agree": 5, "disagree": 0}, "on_each_pair's_order": {"agree": 9, "disagree": 0, "too_close_to_tell": 1}}, "all methods": {"on_each_member's_sign": {"agree": 5, "disagree": 0}, "on_each_pair's_order": {"agree": 9, "disagree": 0, "too_close_to_tell": 1}}, "HSE06-D3(BJ) against r²SCAN+rVV10": {"on_each_member's_sign": {"agree": 5, "disagree": 0}, "on_each_pair's_order": {"agree": 9, "disagree": 0, "too_close_to_tell": 1}, "mean_difference": -0.416, "mean_absolute_difference_as_percent_of_the_mean_size": 9.9, "mean_absolute_difference_in_changes_between_members_as_percent_of_their_mean_size": 6.6}, "rev-vdW-DF2 against r²SCAN+rVV10": {"on_each_member's_sign": {"agree": 5, "disagree": 0}, "on_each_pair's_order": {"agree": 10, "disagree": 0}, "mean_difference": -0.836, "mean_absolute_difference_as_percent_of_the_mean_size": 20.0, "mean_absolute_difference_in_changes_between_members_as_percent_of_their_mean_size": 13.9}, "ωB97M-V against r²SCAN+rVV10": {"on_each_member's_sign": {"agree": 5, "disagree": 0}, "on_each_pair's_order": {"agree": 10, "disagree": 0}, "mean_difference": -0.236, "mean_absolute_difference_as_percent_of_the_mean_size": 5.6, "mean_absolute_difference_in_changes_between_members_as_percent_of_their_mean_size": 2.5}, "RPBE against r²SCAN+rVV10": {"on_each_member's_sign": {"agree": 5, "disagree": 0}, "on_each_pair's_order": {"agree": 10, "disagree": 0}, "mean_difference": -2.16, "mean_absolute_difference_as_percent_of_the_mean_size": 51.5, "mean_absolute_difference_in_changes_between_members_as_percent_of_their_mean_size": 34.0}}}]}